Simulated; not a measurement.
{"formula": "BiGa2S4", "space_group": "P4/nnc", "property": "lattice thermal conductivity", "of": {"temperature_K": 300}, "method": {"name": "the phonons' Boltzmann equation with three-phonon, four-phonon and isotope scattering, and wave-like tunnelling between branches, on forces from r²SCAN", "program": "The DFT code, phono3py 4.13 and FourPhonon 1.3, with our own scripts for the force constants", "known_error": "In our test of r²SCAN near 300 K on 44 crystals that are bonded in three dimensions, it lay typically 13% above single crystals' measured values and 50% above polycrystals', and one in ten was off by a factor of 2."}, "notes": ["The crystal is taken as perfectly ordered, and any mixing of its elements on one kind of site, as in a solid solution, would usually lower the conductivity, and greatly if their masses differ widely.", "The conductivity is a mean over directions, for the perfect lattice as it is at 0 K, whether or not that survives to this temperature.", "The force constants were fitted to the forces in 50 randomly displaced supercells, with Born charges found by perturbation theory with r²SCAN.", "The strongest bonds set the cubic forces' share, which says little of a loosely held atom.", "The carriers' medians are weighted by the heat that each mode carries, and that of the free path needn't be the product of the other two. These medians follow whichever modes still carry the heat, so more scattering can raise them.", "The carriers' speed along a direction is only its part that way, and the figures that name no direction are of the mean.", "Branches are counted from the lowest at each wavevector.", "The phonons' mesh has 245 wavevectors, and a listed mode's share of the heat is that of all its equivalent wavevectors together. The modes nearest Γ also stand for the longer waves that the mesh misses, so their shares, and those of the lowest frequencies, depend on the mesh.", "Tunnelling between branches is in the conductivity, and is left out of the shares of the heat and of the medians.", "The grains' walls are taken to scatter every phonon. The values by axis within one grain have the bulk crystal's tunnelling.", "An element's sites are numbered in the order in which the structure lists them.", "Wavevectors q are in the reciprocal axes of the conventional cell.", "The vibrations are calculated without spin–orbit coupling, which can shift them with such heavy atoms.", "The remaining notes are on the crystal's structure and ground state.", "Without spin–orbit coupling, the gap in r²SCAN of a compound of Pb, Bi or Po can be far wider than the real one, as it is in PbTe and Bi₂Te₃.", "With spin–orbit coupling a gap in r²SCAN is usually too narrow, so it needn't be nearer the real one than the gap without."], "structure": {"origin_choice": 2, "cell": {"a": 7.594, "c": 12.113}, "sites": [["Bi", "4e", 0.25, 0.25, 0.1201], ["Ga", "4c", 0.25, 0.75, 0.75], ["Ga", "4d", 0.25, 0.75, 0], ["S", "16k", 0.0891, 0.5903, 0.6252]], "relaxed_in": "r²SCAN", "starting_structure": "a calculated one from the Materials Project"}, "values": {"conductivity_W_per_m_K": 4.6, "conductivity_by_axis_W_per_m_K": {"a": 3.2, "b": 3.2, "c": 7.4}, "isotopically_pure_conductivity_W_per_m_K": 4.7, "conductivity_in_100_nm_grains_W_per_m_K": 2.6, "conductivity_by_axis_within_one_100_nm_grain_W_per_m_K": {"a": 1.8, "b": 1.8, "c": 4.3}, "frequency_below_which_heat_is_carried_in_100_nm_grains_cm-1": {"50%": 57, "90%": 127}, "percent_of_heat_by_the_lowest_three_branches_in_100_nm_grains": 38, "lattice_thermal_diffusivity_mm2_per_s": 3.0, "isochoric_heat_capacity_MJ_per_m3_K": 1.51, "heat_carriers": {"median_free_path_nm": 59, "median_speed_km_per_s": 2.0, "median_lifetime_ps": 30, "percent_of_heat_capacity_that_carries_half_the_heat": 1.2}, "heat_carriers_along_the_best_direction": {"median_speed_km_per_s": 2.5, "median_lifetime_ps": 18, "percent_of_heat_capacity_that_carries_half_the_heat": 0.8}, "heat_carriers_along_the_worst_direction": {"median_speed_km_per_s": 1.5, "median_lifetime_ps": 47, "percent_of_heat_capacity_that_carries_half_the_heat": 0.41}, "frequency_below_which_heat_is_carried_cm-1": {"50%": 33, "90%": 105}, "percent_of_heat_by_frequency_cm-1": {"0 to 20": 13, "20 to 40": 44, "40 to 60": 9, "60 to 80": 5, "80 to 100": 17, "100 to 120": 5, "120 to 140": 3, "over 140": 4}, "percent_of_heat_by_branch": {"1": 18, "2": 20, "3": 19, "4": 5, "5": 2, "6": 1, "7 to 84": 35}, "modes_that_carry_the_most_heat": [{"branch": 3, "at": "q = (1/7, 0, 1/5)", "equivalent_wavevectors": 8, "frequency_cm-1": 28, "speed_km_per_s": 2.9, "lifetime_ps": 79, "percent_of_heat": 4.7}, {"branch": 3, "at": "q = (0, 0, 1/5)", "equivalent_wavevectors": 2, "frequency_cm-1": 24, "speed_km_per_s": 3.9, "lifetime_ps": 160, "percent_of_heat": 4.3}, {"branch": 2, "at": "q = (1/7, 0, 0)", "equivalent_wavevectors": 4, "frequency_cm-1": 11, "speed_km_per_s": 1.8, "lifetime_ps": 240, "percent_of_heat": 3.5}, {"branch": 2, "at": "q = (1/7, 0, 1/5)", "equivalent_wavevectors": 8, "frequency_cm-1": 21, "speed_km_per_s": 2.3, "lifetime_ps": 93, "percent_of_heat": 3.4}, {"branch": 3, "at": "q = (1/7, 0, 0)", "equivalent_wavevectors": 4, "frequency_cm-1": 21, "speed_km_per_s": 3.2, "lifetime_ps": 78, "percent_of_heat": 3.3}, {"branch": 3, "at": "q = (1/7, 1/7, 1/5)", "equivalent_wavevectors": 8, "frequency_cm-1": 31, "speed_km_per_s": 2.6, "lifetime_ps": 58, "percent_of_heat": 2.4}, {"branch": 1, "at": "q = (1/7, 0, 1/5)", "equivalent_wavevectors": 8, "frequency_cm-1": 14, "speed_km_per_s": 1.6, "lifetime_ps": 120, "percent_of_heat": 2.1}, {"branch": 2, "at": "q = (1/7, 1/7, 1/5)", "equivalent_wavevectors": 8, "frequency_cm-1": 23, "speed_km_per_s": 2.0, "lifetime_ps": 80, "percent_of_heat": 2.1}], "heat_capacity_weighted_anharmonic_linewidth_percent_of_frequency": 1.8, "cubic_forces_at_classical_thermal_displacements_percent_of_harmonic": 17, "four_phonon_percent_of_heat_carrying_phonons_scattering": 7, "tunnelling_percent_of_conductivity": 4}, "ground_state": {"method": "r²SCAN", "program": "dft", "energy_above_hull_meV_per_atom": 0, "magnetic_order": "none"}, "notes_on_the_results": {"notes": ["The conductivity would be 8% higher without four-phonon scattering, and 1% lower in the relaxation-time approximation.", "Our own correction for the longest sound waves, which phono3py's mesh samples poorly, gives 12% of the conductivity.", "Tunnelling isn't calculated again for the mean values without four-phonon scattering, with one isotope of each element and in grains, but is held at 0.20 W/(m K).", "By the fitted force constants, the lowest optical mode at Γ is 35 cm⁻¹, moving the atoms mostly perpendicular to c, with 69% of its kinetic energy on Bi, 16% on S and 15% on Ga (11% on Ga1); and the lowest mode of the waves that double the cell, at Z, is 24 cm⁻¹, moving the atoms mostly perpendicular to c, with 54% of its kinetic energy on Bi, 23% on Ga (13% on Ga1 and 11% on Ga2) and 22% on S. Under 40 cm⁻¹ the fit can be off by tens of cm⁻¹, and can hide a weak instability.", "A separate calculation of its harmonic spectrum, by frozen waves, found no imaginary mode at its own wavevectors."]}, "run_times": {"this_property": ["Drawing of randomly displaced supercells: 3 s on 4 vCPUs (Intel Xeon).", "r²SCAN single point, 54 runs: from 15 s (84 atoms, 4 k-points) to 99 s (140 atoms, 2×2×2 k-mesh) on 16 vCPUs (AMD EPYC), summing to 32 min.", "r²SCAN DFPT permittivity and Born charges with their ground state (28 atoms, 18 k-points, further k-points of its own for the field's response): 43 s on 16 vCPUs (AMD EPYC).", "phono3py and FourPhonon, phonon Boltzmann transport with three-phonon scattering and randomly sampled four-phonon processes, after a fit of force constants to given forces (28 atoms, 245 three-phonon q-points): 7.0 min on 16 vCPUs (AMD EPYC).", "Together these used 11 vCPU-hours."]}}